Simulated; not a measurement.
{"formula": "CrNiPt2", "space_group": "P4/mmm", "property": "magnetic ground state among collinear orders", "method": {"name": "r²SCAN", "program": "dft", "known_error": "On metals of V to Ni other than oxides and halides in our tests, it told rightly whether a magnet has a net moment or is an antiferromagnet in 82 of 96, made strong magnets' net moments 14% too large on average, and gave moments to 13 of 22 that have no magnetic order. Its competing phases and elements may have used one too. Put on one zero, their energies agreed within 0.13 meV per atom in nine of ten, but about one magnetic run in fifty ended in another state."}, "notes": ["The moments are spins alone, and a site's is that within a sphere whose radius is about 0.4 of its atom's shortest bond.", "The values with spin–orbit coupling rest on a further run, with no atom moved and the spins started along c. All the others leave it out.", "The polarisation is averaged over about 0.1 eV.", "Moments that are too large can reverse the polarisation's sign, as they do in iron.", "r²SCAN puts the magnetic metals Cr, Fe and Co too low in energy beside many of their compounds, so one that has been made can seem unstable, most of all where that element is among its competing phases.", "In our tests r²SCAN made most magnetic metals' net moments too large, a few by over half. A weak moment can be several times too large, and even a large one may not be real."], "caution": "Some of these results are doubtful; see the notes after them.", "values": {"magnetic_order": "ferromagnetic", "kind_of_order_is_decided_in_this_method": true, "net_moment_μB_per_formula_unit": 3.89, "magnetisation_T": 0.83, "site_moments_μB": {"Cr": 2.97, "Ni": 0.74, "Pt": 0.08}, "spin_polarisation_at_fermi_level_percent": 23, "with_spin_orbit": {"sizes_of_spin_moments_μB": {"Cr": 2.96, "Ni": 0.72}, "net_spin_moment_μB_per_formula_unit": 3.87}, "without_it_on_the_same_k_points": {"sizes_of_spin_moments_μB": {"Cr": 2.97, "Ni": 0.74}, "net_spin_moment_μB_per_formula_unit": 3.9}, "list_of_orders": [{"order": "parallel spins", "energy_meV_per_magnetic_atom": 0}, {"order": "parallel spins on Cr with Ni opposed", "energy_meV_per_magnetic_atom": 8.7}, {"order": "spins opposed in all of the Cr–Cr pairs at 3.70 Å and all at 3.84 Å", "energy_meV_per_magnetic_atom": 12.0}, {"order": "spins opposed in none of the Cr–Cr pairs at 3.70 Å and 1/4 at 3.84 Å", "energy_meV_per_magnetic_atom": 23}]}, "structure": {"cell": {"a": 3.845, "c": 3.696}, "sites": [["Cr", "1a", 0, 0, 0], ["Ni", "1c", 0.5, 0.5, 0], ["Pt", "2e", 0, 0.5, 0.5]], "relaxed_in": "r²SCAN", "starting_structure": "a calculated one from the Alexandria database"}, "ground_state": {"method": "r²SCAN", "program": "dft", "energy_above_hull_meV_per_atom": 28}, "notes_on_the_results": {"notes": ["By their coarse meshes of k-points, the list's energies can be several meV off.", "This is the lowest state found from nine collinear starts. The list's distances and energies, per Cr or Ni atom, are from rougher runs with fewer k-points, on the structure relaxed from parallel spins. With the two compared states relaxed and with the full k-points, the best other state lies 13.2 meV per Cr or Ni atom higher. The list leaves out further states, from +60 up."]}}